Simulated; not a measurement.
{"subject": "Zn₂SnO₄ with Zr on 3.12% of the Zn sites (7.7×10²⁰ cm⁻³)", "series": ["Dopants on 3.12% of the Zn sites of Zn₂SnO₄ (7.7×10²⁰ cm⁻³)", "Zr on Zn in Zn₂SnO₄"], "host": {"name": "Zn₂SnO₄", "space_group": "P4_122", "conventional_vectors_ang": {"a": [6.133, 0.0, 0.0], "b": [0.0, 6.133, 0.0], "c": [0.0, 0.0, 8.615]}, "about": "Its lattice was relaxed beforehand in our DFT code, with r²SCAN. It's an inverse spinel with its octahedral Zn and Sn ordered.", "conduction_edge_at": "Γ", "valence_edge_at": "0.56 of the way from Γ to Z"}, "cell": {"about": "One neutral dopant in a periodic cell with the undoped lattice, so the dopants form an ordered array, all of them substitutional, with no pairs, clusters or compensating defects. It doesn't show whether so much can be dissolved, or how much of it would be active in a real sample. In particular, one neutral dopant can't form a negative DX centre by taking another's electron.", "formula": "Zn31Sn16O64Zr", "nearest_dopants_apart_ang": 12.2, "vectors_ang": [[6.133, 6.133, 8.615], [6.133, -6.133, -8.615], [-6.133, 6.133, -8.615]]}, "structure": {"method": "r²SCAN in VASP 6.6.1 (our patched build), on a k-mesh of 3×3×3, through Γ, with our own optimiser. PBEsol first relaxed 12 starts with no symmetry in a cell of 56 atoms: the dopant on each of the 2 distinct sites, and on the best one or two, with its neighbours moved out or in, with a bond broken in either of two ways, and shaken. r²SCAN then relaxed the lowest few there, each with the symmetry that it nearly had, and the best once more with no symmetry and a bond stretched. That search was repeated in a cell of 28 atoms, where free electrons cost more, and its best form, if new, was tried too. The lowest, and up to five others that might be lower at this concentration, were then relaxed in this cell. A form with less symmetry is taken only if it's lower by about 0.03 eV. In r²SCAN, a dopant whose valence differs from the replaced atom's began with a moment, and unless one is given lost it, or was lower without it. A hybrid's own relaxation, which wasn't run, might trap a carrier that this leaves free.", "known_error": "The search can miss a lower form for a dopant with two or more spare electrons. ", "site": "Zn 4a, beside 6 O", "point_group": "2", "keeps_the_site's_symmetry": true, "dopant's_move_ang": 0.11, "bonds_ang": ["O 2.020", "O 2.020", "O 2.094", "O 2.094", "O 2.215", "O 2.215"], "the_replaced_atom's_bonds_ang": ["O 2.049", "O 2.049", "O 2.109", "O 2.109", "O 2.211", "O 2.211"], "atoms_near_the_dopant_ang": ["Zr 0.000 0.000 0.000", "O 1.598 -1.234 -0.005", "O -1.599 -1.234 0.005", "O 0.047 0.294 -2.072", "O -0.047 0.294 2.072", "O 1.529 1.600 -0.079", "O -1.529 1.600 0.080", "Zn 1.481 -1.270 -2.263", "Zn -1.481 -1.270 2.263", "Sn 3.163 0.169 -0.019", "Sn -3.163 0.169 0.019", "Sn 1.465 1.831 -2.184", "Sn -1.465 1.831 2.184", "Zn -1.581 -2.929 -1.146", "Zn 1.581 -2.929 1.146", "O -0.085 -2.779 2.183", "O 0.085 -2.779 -2.183", "O 2.913 0.290 -2.076", "O -2.913 0.290 2.077", "Zn 1.619 0.291 3.268", "Zn -1.619 0.291 -3.268", "O 3.212 0.307 2.051", "O -3.213 0.307 -2.051", "Zn 1.561 3.330 1.092", "Zn -1.561 3.330 -1.092", "O 0.062 3.290 -2.204", "O -0.062 3.290 2.204"], "other_forms": [{"energy_over_it_eV": 0.26, "site": "Zn 4c, beside 4 O", "point_group": "2", "keeps_the_site's_symmetry": true, "dopant's_move_ang": 0.0, "bonds_ang": ["O 1.963", "O 1.963", "O 1.990", "O 1.990"]}], "notes": ["Another site or form lies close, and the other methods might prefer it."]}, "lattice_strain": {"method": "r²SCAN in VASP 6.6.1 (our patched build): the doped cell's stress, less the undoped cell's and corrected for the plane waves' cutoff and the forces left on its atoms, over the host's stiffness. This is the strain that would free the cell, to first order, averaged over the dopant's orientations. It includes the free carriers' own effect. The bands below are at the undoped lattice, and the gap's further change is the undoped host's under this strain, in r²SCAN.", "known_error": "Against measured lattices, for 17 dopants in Si, Ge, diamond, GaAs, GaSb and two oxides, the median error in the strain over the dopants' density was 0.25 Å³, or 9%, with every sign right, which passed our check. In those oxides, Nb's in SrTiO₃ was 1% too large, and Sn's in In₂O₃ 37% too small. It has no layered host.", "mean_linear_strain_percent": 0.473, "by_axis_percent": {"across c": 0.459, "along c": 0.5}, "linear_strain_over_the_dopants'_density_ang3": 6.13, "gap's_further_change_eV": -0.06}, "bands": {"method": "Each method is a self-consistent run in VASP 6.6.1 (our patched build) on the structure above, with a Gaussian smearing of 0.08 eV and no spin–orbit coupling. Our own script unfolds its orbitals by projecting them on the host's Bloch states. A doped cell's band edge is where most of the weight of the host's edge state has gone, so the dopant's own states may lie in the gap beyond it. Where the dopant splits degenerate states, an edge or valley is the mean of those that fold onto one k-point of the cell. Changes are from the same cell with no dopant, and an edge's own shift is against the mean potential at the cores of the host's atoms beyond the dopant's neighbours. A share on an atom is that of the weight within all the atoms' spheres. Carriers count as free where over half of their orbital (or 35%, if that gives a whole number of them) lies on the host's few states nearest the edge, or nearly all on its nearest dozen, and the edge itself holds some. Two filled orbitals that share one such state evenly count as one. The plane waves reach 430 eV, with the PAW files O_GW, Sn_d, Zn_GW and Zr_sv. The undoped host's Fermi surface for that many carriers comes from fine k-meshes of its primitive cell, in the same method, at 0 K, and gives the rigid bands' values. The unfolded band's shift and slope at one pair of k-points then give the values with the dopant, and those with the same carriers in a uniform background in its place. Those points lie away from the array's Bragg planes, on HSE06's surface for the nearest of 0.5, 1, 2 or 3 carriers in the cell. An ordered array also slows an orbital just by mixing in the host's states that it folds nearby, as a random alloy wouldn't. So the slope is divided by that which the same mixture of up to 14 of the nearest would have in the rigid bands. The Fermi level and the edges keep the array's repulsion between those states, except among nearly level ones, whose mean is taken. The optical mass is ne²/ε₀ωp², with ωp unscreened, so a measured plasma edge lies lower by about √ε∞. It has no enhancement by phonons. None of these functionals has the carriers' dynamical screening, which narrows a real doped crystal's gap, and only the hybrid has part of their exchange. The absorption edge is the lowest vertical transition that the carriers don't block, whether or not it's allowed, with no excitons or band tails. The band that holds no carriers is taken to shift as its edge does. The array folds host states near the conduction edge onto each other, and the dopant's self-consistent potential mixes them. The scattering potential is the root-mean-square matrix element between those that first become nearly level, about 1.11 eV from the edge and 0.63 Å⁻¹ apart, times the cell's volume. Where a second band is nearly level at the same wavevector, the mean includes the element with it too, which may be zero by symmetry. In the Born approximation the rate of scattering between them goes as its square. It isn't a mobility, and says nothing of scattering between other states. It's left out where the dopant mixes them strongly with further levels. Levels are from the doped cell's valence edge, and their ranges are over the k-points that were run. The dopant's own are the states with over a quarter of their weight on it, within the energies that were looked at.", "known_error": "The masses missed our check against measured plasma energies: for 10 pairs of host and dopant, HSE06's median error was 32%, and the meta-GGAs' 19 to 34%. In HSE06, Mo in In₂O₃ got no mass, and counts as a miss. P in Ge was within 1%, Sn in In₂O₃ about 10% too light, C in GaAs 45% too heavy, and Nb in SrTiO₃ 65% too light. Two labs' masses for Al in ZnO themselves differ by a factor of 1.8. The rise of the absorption edge, or of the Fermi level over the valence edge, missed our check: for 10 donors in oxides and GaN, HSE06's was always above the measured one, by a median of 0.24 eV, or 82%, and the meta-GGAs' by 0.23 to 0.29 eV. It had the right order in 39 of the 41 pairs of one lab's samples that differ by over 0.05 eV. The gap's narrowing by carriers missed our check: for Si in β-Ga₂O₃ and Zn in GaAs, HSE06 gave only about 12% of that inferred from measurements, and the meta-GGAs about 5%. In our tests on F in ZnO and Al in Si, a cutoff of 620 eV with finer grids moved the meta-GGAs' change of gap, Fermi level and mass by at most 1%. For Al in 54 atoms of Si, a finer k-mesh moved HSE06's by 3%, 1% and under 1%. The array's shape matters. For 147 dopants in two shapes of cell, scaled to one concentration, r²SCAN's change of gap differed by a median of 0.012 eV (28% of it), and for one in ten by over 0.04 eV, or more than its own size. Between two shapes of cell, for 120 donors and acceptors in r²SCAN, the dopant's effect on the Fermi level differed by a median of 0.006 eV (2% of its depth), and for one in ten by over 0.04 eV (9%). Its effect on the mass differed by under 4% of the mass for nine in ten. ", "r²SCAN, a meta-GGA": {"k_mesh": "3×3×3, through Γ", "spin": "It was run without spin.", "outcome": "Each dopant gives 2 free electrons to the host's conduction band, or 1.5×10²¹ cm⁻³.", "undoped_gap_eV": 2.006, "gap_change_eV": -0.029, "conduction_edge": {"shift_eV": -0.045, "weight_kept_percent": 98, "on_the_dopant_percent": 0.6}, "valence_edge": {"shift_eV": -0.016, "weight_kept_percent": 86, "on_the_dopant_percent": 0.0, "split_between": [{"shift_eV": -0.256, "weight_percent": 9}, {"shift_eV": 0.008, "weight_percent": 78}]}, "free_electrons": {"with_the_dopant": {"fermi_level_above_the_conduction_edge_eV": 1.362, "fermi_level_above_the_valence_edge_eV": 3.34, "absorption_edge's_rise_eV": 1.326, "optical_mass_in_electron_masses": 0.477, "unscreened_plasma_energy_eV": 2.11}, "undoped_in_a_uniform_background": {"gap_change_eV": -0.021, "fermi_level_above_the_conduction_edge_eV": 1.388, "absorption_edge's_rise_eV": 1.36, "optical_mass_in_electron_masses": 0.465, "unscreened_plasma_energy_eV": 2.14}, "undoped_with_rigid_bands": {"fermi_level_above_the_conduction_edge_eV": 1.38, "absorption_edge's_rise_eV": 1.374, "optical_mass_in_electron_masses": 0.467, "optical_mass_by_axis": {"across c": 0.473, "along c": 0.455}, "unscreened_plasma_energy_eV": 2.13, "states_at_the_fermi_level_per_eV_cm3": 2.2e+21}, "rigid_bands'_change_with_spin_orbit_coupling": {"fermi_level's_depth_eV": 0.0, "optical_mass_percent": 0}}, "band_at_the_fermi_surface": {"slope_over_the_undoped_band's": 0.98, "with_only_the_seven_nearest_put_down_to_the_array": 0.98, "with_the_array's_own_slowing": 0.98, "weight_kept_percent": 98, "on_the_dopant_percent": 0.5, "mostly_in_its_shell": "d", "on_the_replaced_atom_when_undoped_percent": 0.5}, "scattering_potential_for_electrons_eV_ang3": 54.0, "dopant's_own_levels": [{"shell": "d", "lies": "in the conduction band", "mean_eV": 4.43, "range_eV": [3.98, 4.77], "filled_percent": 0, "on_the_dopant_percent": 51}], "energies_looked_at_eV": [-1.2, 5.5]}, "TASK, a meta-GGA made for band gaps": {"k_mesh": "3×3×3, through Γ", "spin": "It was run without spin.", "outcome": "Each dopant gives 2 free electrons to the host's conduction band, or 1.5×10²¹ cm⁻³.", "undoped_gap_eV": 2.894, "gap_change_eV": -0.07, "conduction_edge": {"shift_eV": -0.089, "weight_kept_percent": 98, "on_the_dopant_percent": 0.6}, "valence_edge": {"shift_eV": -0.019, "weight_kept_percent": 86, "on_the_dopant_percent": 0.0}, "free_electrons": {"with_the_dopant": {"fermi_level_above_the_conduction_edge_eV": 1.271, "fermi_level_above_the_valence_edge_eV": 4.094, "absorption_edge's_rise_eV": 1.192, "optical_mass_in_electron_masses": 0.494, "unscreened_plasma_energy_eV": 2.07}, "undoped_in_a_uniform_background": {"gap_change_eV": -0.054, "fermi_level_above_the_conduction_edge_eV": 1.3, "absorption_edge's_rise_eV": 1.238, "optical_mass_in_electron_masses": 0.478, "unscreened_plasma_energy_eV": 2.11}, "undoped_with_rigid_bands": {"fermi_level_above_the_conduction_edge_eV": 1.286, "absorption_edge's_rise_eV": 1.278, "optical_mass_in_electron_masses": 0.483, "optical_mass_by_axis": {"across c": 0.489, "along c": 0.472}, "unscreened_plasma_energy_eV": 2.1, "states_at_the_fermi_level_per_eV_cm3": 2.3e+21}}, "band_at_the_fermi_surface": {"slope_over_the_undoped_band's": 0.98, "with_only_the_seven_nearest_put_down_to_the_array": 0.97, "with_the_array's_own_slowing": 0.97, "weight_kept_percent": 97, "on_the_dopant_percent": 0.8, "mostly_in_its_shell": "d", "on_the_replaced_atom_when_undoped_percent": 0.5}, "scattering_potential_for_electrons_eV_ang3": 67.0, "dopant's_own_levels": [{"shell": "d", "lies": "in the conduction band", "mean_eV": 4.98, "range_eV": [4.54, 5.38], "filled_percent": 0, "on_the_dopant_percent": 53}], "energies_looked_at_eV": [-1.1, 6.3]}, "LAK, a meta-GGA made for gaps and bonding": {"k_mesh": "3×3×3, through Γ", "spin": "It was run without spin.", "outcome": "Each dopant gives 2 free electrons to the host's conduction band, or 1.5×10²¹ cm⁻³.", "undoped_gap_eV": 2.267, "gap_change_eV": -0.024, "conduction_edge": {"shift_eV": -0.038, "weight_kept_percent": 98, "on_the_dopant_percent": 0.5}, "valence_edge": {"shift_eV": -0.013, "weight_kept_percent": 86, "on_the_dopant_percent": 0.0, "split_between": [{"shift_eV": -0.257, "weight_percent": 9}, {"shift_eV": 0.011, "weight_percent": 78}]}, "free_electrons": {"with_the_dopant": {"fermi_level_above_the_conduction_edge_eV": 1.341, "fermi_level_above_the_valence_edge_eV": 3.584, "absorption_edge's_rise_eV": 1.31, "optical_mass_in_electron_masses": 0.474, "unscreened_plasma_energy_eV": 2.12}, "undoped_in_a_uniform_background": {"gap_change_eV": -0.008, "fermi_level_above_the_conduction_edge_eV": 1.366, "absorption_edge's_rise_eV": 1.351, "optical_mass_in_electron_masses": 0.462, "unscreened_plasma_energy_eV": 2.15}, "undoped_with_rigid_bands": {"fermi_level_above_the_conduction_edge_eV": 1.361, "absorption_edge's_rise_eV": 1.355, "optical_mass_in_electron_masses": 0.463, "optical_mass_by_axis": {"across c": 0.469, "along c": 0.45}, "unscreened_plasma_energy_eV": 2.14, "states_at_the_fermi_level_per_eV_cm3": 2.2e+21}}, "band_at_the_fermi_surface": {"slope_over_the_undoped_band's": 0.98, "with_only_the_seven_nearest_put_down_to_the_array": 0.98, "with_the_array's_own_slowing": 0.97, "weight_kept_percent": 98, "on_the_dopant_percent": 0.7, "mostly_in_its_shell": "d", "on_the_replaced_atom_when_undoped_percent": 0.6}, "scattering_potential_for_electrons_eV_ang3": 55.0, "dopant's_own_levels": [{"shell": "d", "lies": "in the conduction band", "mean_eV": 4.53, "range_eV": [4.12, 4.79], "filled_percent": 0, "on_the_dopant_percent": 57}], "energies_looked_at_eV": [-1.2, 5.7]}, "no_result": {"HSE06": "It wasn't run in this cell."}, "agreement": "The methods agree on the number of free carriers. At the undoped lattice the gap narrows in r²SCAN, TASK and LAK. Against the rigid bands', the optical mass changes by no more than 8% in r²SCAN, TASK and LAK."}, "run_times": ["PBEsol relaxation of a doped cell in VASP, 24 runs (28 to 56 atoms): 69 to 1,293 s each on 8 vCPUs (AMD EPYC, Intel Xeon).", "r²SCAN relaxation of a doped cell in VASP, 9 runs (28 to 112 atoms): 603 to 9,545 s each on 32 vCPUs (AMD EPYC, Intel Xeon).", "r²SCAN relaxation of a doped cell in VASP, 3 runs (28 atoms): 1,431 to 3,265 s each on 16 vCPUs (AMD EPYC).", "r²SCAN bands of the doped cell in VASP (112 atoms): 2,137 s on 32 vCPUs (Intel Xeon).", "r²SCAN bands of the undoped cell in VASP (112 atoms): 1,639 s on 32 vCPUs (AMD EPYC).", "r²SCAN bands of the undoped cell with carriers in a uniform background in VASP (112 atoms): 2,150 s on 32 vCPUs (AMD EPYC).", "TASK bands of the doped cell in VASP (112 atoms): 1,918 s on 32 vCPUs (Intel Xeon).", "TASK bands of the undoped cell in VASP (112 atoms): 3,736 s on 32 vCPUs (Intel Xeon).", "TASK bands of the undoped cell with carriers in a uniform background in VASP (112 atoms): 1,448 s on 32 vCPUs (AMD EPYC).", "LAK bands of the doped cell in VASP (112 atoms): 2,126 s on 32 vCPUs (AMD EPYC).", "LAK bands of the undoped cell in VASP (112 atoms): 1,867 s on 32 vCPUs (AMD EPYC).", "LAK bands of the undoped cell with carriers in a uniform background in VASP (112 atoms): 1,329 s on 32 vCPUs (Intel Xeon).", "r²SCAN stress of the doped cell in VASP (112 atoms): 4,528 s on 32 vCPUs (Intel Xeon).", "r²SCAN stress of the undoped cell in VASP (112 atoms): 1,840 s on 32 vCPUs (Intel Xeon)."]}